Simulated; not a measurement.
{"title": "Be dissolved in TiN", "series": ["Be in conducting nitrides, between the sites", "Be in conducting nitrides, on a metal's site", "Be in conducting nitrides, on a non-metal's site", "Guests in TiN, between the sites", "Guests in TiN, on the N site", "Guests in TiN, on the Ti site"], "method": "Plane-wave PAW DFT in our DFT code, in a neutral periodic cell of the ideal crystal, of fixed size, at 0 K, with no zero-point energy or spin–orbit coupling. The learned potential PET-OMat-S 1.0 proposed starting structures, and gives none of the values. r²SCAN relaxed them with quicker settings: a 2×2×2 k-mesh, a smearing of 0.2 eV, coarser grids, larger cores for a host's late metals, and plane waves that fade out around 390 eV. r²SCAN's energies are single points at those structures, on a 6×6×6 mesh (interpolated from a coarser one) with that cutoff at 510 eV and a search for lower electronic and magnetic states, and are extrapolated from a smearing of 0.1 eV to none. PBEsol, RPBE and optB86b-vdW gave single points on the coarse mesh, with spin only where r²SCAN has moments and with those structures stretched to each one's own lattice, and take r²SCAN's correction for the mesh.", "definitions": "A solution energy is that of putting one guest atom in the crystal, and is positive where that costs energy. The guest comes from hexagonal close-packed Be. A removed host atom goes to a reservoir at either of two limits. Each is where the host meets that pure element (hexagonal close-packed Ti; N₂ gas) or, if that comes first, where the other element's vacancies cost nothing. Each method has its own limits, which are named as in r²SCAN. These are outer bounds, which ignore antisites, the host's other compounds and any that the guest would form. A relaxation volume is by how much the defect would swell a free crystal, from the cell's pressure. The strain energy is roughly what that swelling would take off the solution energy, and hasn't been taken off. A route's highest saddle includes the making of any vacancy, and so is its activation energy in equilibrium, along its easiest direction. Routes and sites that aren't listed aren't compared, and may be lower.", "known_errors": "These solution energies haven't been checked against measurements. Interstitials' barriers in compounds haven't been checked against measurements. In compounds, activation energies were on average 51% off the measured ones, and 9 of 10 were too high. That misses our mark for the values. In tests, a final mesh 1.6 times as dense moved 9 solution energies by 0.03 eV on average (0.9% of their size, and 0.06 eV at most). Cells of twice the size moved 15 solution energies by 0.05 eV on average (1.4% of their size, and 0.19 eV at most). VASP in our DFT code's place moved 9 solution energies by 0.01 eV on average (0.3% of their size, and 0.03 eV at most).", "host": {"name": "TiN", "structure": "rock salt", "space_group": "Fm-3m (225)", "r²SCAN lattice constants, Å": [4.232, 4.232, 4.232], "r²SCAN bulk modulus, GPa": 296, "supercell": "128 sites, at least 11.97 Å from their images", "formation energy, eV per atom": {"r²SCAN": -1.95, "PBEsol": -1.93, "RPBE": -1.52, "optB86b-vdW": -1.94}, "r²SCAN mean Bader charges, e": {"Ti": 1.83, "N": -1.83}, "r²SCAN chemical potentials, in eV from the pure elements'": {"Ti-rich (where N vacancies cost nothing)": {"Ti": -0.89, "N": -3.01}, "N-rich (where Ti vacancies cost nothing)": {"Ti": -3.11, "N": -0.8}}}, "sites": {"on the Ti site": {"solution energy, eV": {"against pure Ti": {"r²SCAN": 2.64, "PBEsol": 2.78, "RPBE": 2.38, "optB86b-vdW": 2.66}, "Ti-rich (where N vacancies cost nothing)": {"r²SCAN": 1.75, "PBEsol": 1.69, "RPBE": 1.4, "optB86b-vdW": 1.72}, "N-rich (where Ti vacancies cost nothing)": {"r²SCAN": -0.47, "PBEsol": -0.85, "RPBE": -0.37, "optB86b-vdW": -0.8}}, "agreement": "r²SCAN, PBEsol, RPBE and optB86b-vdW put its value against pure Ti from 2.38 to 2.78 eV, a spread of 15% of r²SCAN's value.", "in r²SCAN": {"guest's nearest atoms' distances, Å": {"N": [1.76, 1.76, 1.76]}, "guest's Bader charge, e": 1.74, "guest's Bader volume, Å³": 1.7, "guest's moment, μB": 0.0, "relaxation volume, Å³": -2.7, "those distances in the perfect crystal, Å": {"N": [2.12, 2.12, 2.12, 2.12, 2.12, 2.12]}, "guest's distance from the site, Å": 0.54, "largest move of a host atom, Å": 0.1, "strain energy of the fixed cell, eV": 0.01, "atoms around the guest (x y z from it, Å)": "N 0.29 0.30 1.71; N 0.30 -1.71 -0.30; N -1.71 0.30 -0.30; N 2.46 0.32 -0.31; N 0.31 0.32 -2.46; N 0.32 2.46 -0.32; Ti -1.83 0.32 1.83; Ti 0.32 -1.83 1.83; Ti -1.83 -1.83 -0.31; Ti -1.76 0.32 -2.42; Ti 0.32 -1.76 -2.42; Ti 2.42 -1.76 -0.32; Ti 2.42 0.32 1.76; Ti -1.76 2.42 -0.32; Ti 0.32 2.42 1.76; N -1.81 -1.81 1.81; Ti 2.39 2.39 -0.32; Ti 2.39 0.32 -2.39; Ti 0.32 2.39 -2.39"}}, "on the N site": {"solution energy, eV": {"against pure N": {"r²SCAN": 5.21, "PBEsol": 5.13, "RPBE": 4.25, "optB86b-vdW": 5.09}, "Ti-rich (where N vacancies cost nothing)": {"r²SCAN": 2.2, "PBEsol": 2.35, "RPBE": 2.2, "optB86b-vdW": 2.16}, "N-rich (where Ti vacancies cost nothing)": {"r²SCAN": 4.42, "PBEsol": 4.89, "RPBE": 3.97, "optB86b-vdW": 4.67}}, "agreement": "r²SCAN, PBEsol, RPBE and optB86b-vdW put its value against pure N from 4.25 to 5.21 eV, a spread of 18% of r²SCAN's value.", "in r²SCAN": {"guest's nearest atoms' distances, Å": {"Ti": [2.18, 2.18, 2.18, 2.18, 2.18, 2.18]}, "guest's Bader charge, e": -0.65, "guest's Bader volume, Å³": 9.7, "guest's moment, μB": 0.0, "relaxation volume, Å³": 5.1, "those distances in the perfect crystal, Å": {"Ti": [2.12, 2.12, 2.12, 2.12, 2.12, 2.12]}, "guest's distance from the site, Å": 0.0, "largest move of a host atom, Å": 0.06, "strain energy of the fixed cell, eV": 0.02, "atoms around the guest (x y z from it, Å)": "Ti 0.00 2.18 0.00; Ti 2.18 0.00 0.00; Ti -2.18 0.00 0.00; Ti 0.00 0.00 2.18; Ti 0.00 -2.18 0.00; Ti 0.00 0.00 -2.18; N 2.13 2.13 0.00; N -2.13 0.00 -2.13; N 2.13 0.00 2.13; N 0.00 2.13 2.13; N 0.00 -2.13 -2.13; N -2.13 -2.13 0.00; N -2.13 2.13 0.00; N 0.00 -2.13 2.13; N 2.13 0.00 -2.13; N -2.13 0.00 2.13; N 0.00 2.13 -2.13; N 2.13 -2.13 0.00"}}, "added, as an interstitial": {"solution energy, eV": {"r²SCAN": 4.03, "PBEsol": 3.76, "RPBE": 3.65, "optB86b-vdW": 3.7}, "agreement": "r²SCAN, PBEsol, RPBE and optB86b-vdW put it from 3.65 to 4.03 eV, a spread of 9% of r²SCAN's value.", "in r²SCAN": {"form": "The guest lies off the sites, 1.83 Å from the nearest.", "guest's nearest atoms' distances, Å": {"N": [1.7, 1.71, 1.71, 1.71], "Ti": [2.14, 2.14, 2.14, 2.14]}, "guest's Bader charge, e": 1.65, "guest's Bader volume, Å³": 1.3, "guest's moment, μB": 0.0, "relaxation volume, Å³": 8.4, "atoms around the guest (x y z from it, Å)": "N -0.98 -0.98 -0.98; N -0.99 0.99 0.99; N 0.99 0.99 -0.99; N 0.99 -0.99 0.99; Ti -1.23 1.24 -1.23; Ti -1.23 -1.23 1.24; Ti 1.24 -1.23 -1.23; Ti 1.24 1.24 1.24", "strain energy of the fixed cell, eV": 0.05}}}, "compared": {"Ti-rich (where N vacancies cost nothing)": {"lowest of these sites": {"r²SCAN": "Ti site", "PBEsol": "Ti site", "RPBE": "Ti site", "optB86b-vdW": "Ti site"}, "each route's highest saddle over the guest on its lowest site, eV": {"as an interstitial": {"r²SCAN": 4.23, "PBEsol": 4.11, "RPBE": 4.11, "optB86b-vdW": 3.93}, "by Ti vacancies": {"r²SCAN": 5.16, "PBEsol": 5.6, "RPBE": 4.41, "optB86b-vdW": 5.47}, "by N vacancies": {"r²SCAN": 2.84, "PBEsol": 2.82, "RPBE": 2.78, "optB86b-vdW": 2.64}}, "lowest of these routes": {"r²SCAN": "by N vacancies", "PBEsol": "by N vacancies", "RPBE": "by N vacancies", "optB86b-vdW": "by N vacancies"}}, "N-rich (where Ti vacancies cost nothing)": {"lowest of these sites": {"r²SCAN": "Ti site", "PBEsol": "Ti site", "RPBE": "Ti site", "optB86b-vdW": "Ti site"}, "each route's highest saddle over the guest on its lowest site, or in a pair with a vacancy where that lies lower, eV": {"as an interstitial": {"r²SCAN": 6.57, "PBEsol": 6.74, "RPBE": 5.98, "optB86b-vdW": 6.55}, "by Ti vacancies": {"r²SCAN": 3.08, "PBEsol": 3.16, "RPBE": 2.75, "optB86b-vdW": 3.06}, "by N vacancies": {"r²SCAN": 9.61, "PBEsol": 10.53, "RPBE": 8.18, "optB86b-vdW": 10.29}}, "such a pair's depth under the lowest site, with its vacancy paid for and with no clusters, eV": {"on Ti sites": {"r²SCAN": 0.13, "PBEsol": 0.09, "RPBE": 0.1, "optB86b-vdW": 0.1}}, "lowest of these routes": {"r²SCAN": "by Ti vacancies", "PBEsol": "by Ti vacancies", "RPBE": "by Ti vacancies", "optB86b-vdW": "by Ti vacancies"}}}, "run_times": ["r²SCAN relaxation of the perfect supercell, in our DFT code (128 atoms): 56 s on 16 vCPUs (AMD EPYC).", "r²SCAN single points at the full cutoff, on the fine mesh with a search for lower electronic states, and on the coarse mesh, in our DFT code (128 atoms): 344 s on 32 vCPUs (AMD EPYC).", "single points in PBEsol, RPBE, optB86b-vdW, in our DFT code (128 atoms): 128 s on 8 vCPUs (AMD EPYC).", "relaxations of a reference crystal or molecule in each functional, in our DFT code, 8 runs (2 atoms): 6 to 13 s each on 8 vCPUs (AMD EPYC).", "a search for single sites' forms with the learned potential PET-OMat-S 1.0, which only proposes structures, 2 runs (128 atoms): 64 to 159 s each on 4 vCPUs (AMD EPYC).", "r²SCAN relaxations of one site, in our DFT code, 2 runs (128 atoms): 105 to 221 s each on 8 vCPUs (AMD EPYC 9755).", "r²SCAN single points at the full cutoff, on the fine mesh with a search for lower electronic states, and on the coarse mesh, in our DFT code, 4 runs (128 to 129 atoms): 36 to 44 s each on one H100.", "single points in PBEsol, RPBE, optB86b-vdW, in our DFT code, 3 runs (128 to 129 atoms): 10 to 18 s each on one H100.", "a search for forms and paths with the learned potential PET-OMat-S 1.0, which only proposes structures (129 atoms): 293 s on 8 vCPUs (Intel Xeon).", "a stretch of the search for the lowest path, which is many r²SCAN relaxations and elastic bands, in our DFT code (129 atoms): 45 s on one H100."]}